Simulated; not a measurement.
{"formula": "Rb3TiF7", "space_group": "P4/mbm", "property": "shifts of the vibrations at Γ with pressure", "method": {"name": "harmonic modes at Γ, from force constants by perturbation theory in r²SCAN, in cells with 2% less and more volume, with the shape and atoms relaxed", "program": "The DFT code, with our own scripts for the modes and their slopes", "known_error": "In our tests on 14 insulators without moments, half of 62 measured slopes, all under 10 cm⁻¹ per GPa, were met within 0.4, and nine in ten within 1.1."}, "notes": ["A Grüneisen parameter is −d ln ν/d ln V, and a slope is that times the frequency over the bulk modulus, both at zero pressure and 0 K.", "Under 50 cm⁻¹ neither a Grüneisen parameter nor a slope counts as a value, since a small error in the forces can change them much.", "In our tests, two codes' Grüneisen parameters differed by up to 0.15 for lines above 170 cm⁻¹, and mostly by up to 0.4 for those from 90 to 150, and none under 90 was compared. For a line near 90 cm⁻¹ that pressure softens fast, they were −5.9 and −4.4.", "Polar modes are taken at their transverse frequencies.", "The remaining notes are on the crystal's structure and ground state.", "The gap of a halide in r²SCAN is typically 25 to 35% too narrow, by our tests."], "caution": "Some of these results are doubtful; see the notes after them.", "structure": {"cell": {"a": 8.075, "c": 5.949}, "sites": [["Rb", "2a", 0, 0, 0], ["Rb", "4h", 0.1898, 0.6898, 0.5], ["Ti", "2d", 0, 0.5, 0], ["F", "2b", 0, 0, 0.5], ["F", "4g", 0.1636, 0.6636, 0], ["F", "8k", 0.3863, 0.8863, 0.2263]], "relaxed_in": "r²SCAN", "starting_structure": "a measured one from the Crystallography Open Database"}, "values": {"highest_mode_slope_cm-1_per_GPa": 7.3, "highest_mode_gruneisen_parameter": 0.33, "least_gruneisen_parameter_of_modes_from_50_cm-1": 0.18, "modes": [{"frequency_cm-1": 33, "symmetry": "A2g", "allowed_in": "neither Raman nor infrared", "gruneisen_parameter": null, "slope_cm-1_per_GPa": null, "kinetic_energy_and_motion": "F 99%; turns TiF₆ groups"}, {"frequency_cm-1": 41, "symmetry": "B1g", "allowed_in": "Raman", "gruneisen_parameter": null, "slope_cm-1_per_GPa": null, "kinetic_energy_and_motion": "Rb 69%, F 31%"}, {"frequency_cm-1": 44, "symmetry": "Eu", "allowed_in": "infrared", "gruneisen_parameter": null, "slope_cm-1_per_GPa": null, "kinetic_energy_and_motion": "Rb 76%, F 18%"}, {"frequency_cm-1": 48, "symmetry": "A1u", "allowed_in": "neither Raman nor infrared", "gruneisen_parameter": null, "slope_cm-1_per_GPa": null, "kinetic_energy_and_motion": "Rb 98%"}, {"frequency_cm-1": 53, "symmetry": "Eu", "allowed_in": "infrared", "gruneisen_parameter": 4.8, "slope_cm-1_per_GPa": 8.9, "kinetic_energy_and_motion": "Rb 90%"}, {"frequency_cm-1": 54, "symmetry": "A2u", "allowed_in": "infrared", "gruneisen_parameter": 3.5, "slope_cm-1_per_GPa": 6.5, "kinetic_energy_and_motion": "Rb 83%"}, {"frequency_cm-1": 62, "symmetry": "Eg", "allowed_in": "Raman", "gruneisen_parameter": 3.9, "slope_cm-1_per_GPa": 8.5, "kinetic_energy_and_motion": "F 99%; turns TiF₆ groups"}, {"frequency_cm-1": 64, "symmetry": "B1g", "allowed_in": "Raman", "gruneisen_parameter": 5.7, "slope_cm-1_per_GPa": 12.8, "kinetic_energy_and_motion": "F 69%, Rb 31%; turns TiF₆ groups"}, {"frequency_cm-1": 70, "symmetry": "Eu", "allowed_in": "infrared", "gruneisen_parameter": 2.3, "slope_cm-1_per_GPa": 5.5, "kinetic_energy_and_motion": "Rb 89%"}, {"frequency_cm-1": 81, "symmetry": "B1u", "allowed_in": "neither Raman nor infrared", "gruneisen_parameter": 2.1, "slope_cm-1_per_GPa": 5.9, "kinetic_energy_and_motion": "Rb 67%, F 24%"}, {"frequency_cm-1": 90, "symmetry": "Eu", "allowed_in": "infrared", "gruneisen_parameter": 3.7, "slope_cm-1_per_GPa": 11.5, "kinetic_energy_and_motion": "F 54%, Rb 26%, Ti 20%; shifts TiF₆ groups"}, {"frequency_cm-1": 91, "symmetry": "A1u", "allowed_in": "neither Raman nor infrared", "gruneisen_parameter": 1.9, "slope_cm-1_per_GPa": 6.1, "kinetic_energy_and_motion": "F 100%"}, {"frequency_cm-1": 91, "symmetry": "A2g", "allowed_in": "neither Raman nor infrared", "gruneisen_parameter": 2.0, "slope_cm-1_per_GPa": 6.2, "kinetic_energy_and_motion": "Rb 99%"}, {"frequency_cm-1": 91, "symmetry": "Eg", "allowed_in": "Raman", "gruneisen_parameter": 2.6, "slope_cm-1_per_GPa": 8.2, "kinetic_energy_and_motion": "Rb 70%, F 30%"}, {"frequency_cm-1": 93, "symmetry": "A1g", "allowed_in": "Raman", "gruneisen_parameter": 2.6, "slope_cm-1_per_GPa": 8.3, "kinetic_energy_and_motion": "Rb 100%"}, {"frequency_cm-1": 97, "symmetry": "A2u", "allowed_in": "infrared", "gruneisen_parameter": 1.7, "slope_cm-1_per_GPa": 5.6, "kinetic_energy_and_motion": "F 94%"}, {"frequency_cm-1": 103, "symmetry": "Eg", "allowed_in": "Raman", "gruneisen_parameter": 3.0, "slope_cm-1_per_GPa": 10.8, "kinetic_energy_and_motion": "F 72%, Rb 28%; turns TiF₆ groups"}, {"frequency_cm-1": 110, "symmetry": "B1u", "allowed_in": "neither Raman nor infrared", "gruneisen_parameter": 2.9, "slope_cm-1_per_GPa": 11.0, "kinetic_energy_and_motion": "F 51%, Rb 33%, Ti 17%; shifts TiF₆ groups"}, {"frequency_cm-1": 115, "symmetry": "Eu", "allowed_in": "infrared", "gruneisen_parameter": 3.1, "slope_cm-1_per_GPa": 12.3, "kinetic_energy_and_motion": "Rb 50%, F 40%"}, {"frequency_cm-1": 119, "symmetry": "B2g", "allowed_in": "Raman", "gruneisen_parameter": 1.9, "slope_cm-1_per_GPa": 7.8, "kinetic_energy_and_motion": "Rb 100%"}, {"frequency_cm-1": 123, "symmetry": "A2u", "allowed_in": "infrared", "gruneisen_parameter": 2.3, "slope_cm-1_per_GPa": 9.9, "kinetic_energy_and_motion": "Rb 56%, F 39%"}, {"frequency_cm-1": 126, "symmetry": "Eu", "allowed_in": "infrared", "gruneisen_parameter": 2.4, "slope_cm-1_per_GPa": 10.7, "kinetic_energy_and_motion": "F 93%"}, {"frequency_cm-1": 143, "symmetry": "B2u", "allowed_in": "neither Raman nor infrared", "gruneisen_parameter": 0.8, "slope_cm-1_per_GPa": 3.8, "kinetic_energy_and_motion": "F 100%; bends TiF₆ groups"}, {"frequency_cm-1": 151, "symmetry": "Eu", "allowed_in": "infrared", "gruneisen_parameter": 1.6, "slope_cm-1_per_GPa": 8.4, "kinetic_energy_and_motion": "F 99%"}, {"frequency_cm-1": 151, "symmetry": "A1u", "allowed_in": "neither Raman nor infrared", "gruneisen_parameter": 0.8, "slope_cm-1_per_GPa": 4.1, "kinetic_energy_and_motion": "F 98%; bends TiF₆ groups"}, {"frequency_cm-1": 158, "symmetry": "Eu", "allowed_in": "infrared", "gruneisen_parameter": 1.7, "slope_cm-1_per_GPa": 9.1, "kinetic_energy_and_motion": "F 91%"}, {"frequency_cm-1": 168, "symmetry": "B1u", "allowed_in": "neither Raman nor infrared", "gruneisen_parameter": 0.6, "slope_cm-1_per_GPa": 3.8, "kinetic_energy_and_motion": "F 100%; bends TiF₆ groups"}, {"frequency_cm-1": 191, "symmetry": "A2u", "allowed_in": "infrared", "gruneisen_parameter": 1.2, "slope_cm-1_per_GPa": 8.0, "kinetic_energy_and_motion": "F 99%; bends TiF₆ groups"}, {"frequency_cm-1": 270, "symmetry": "B1g", "allowed_in": "Raman", "gruneisen_parameter": 0.36, "slope_cm-1_per_GPa": 3.4, "kinetic_energy_and_motion": "F 100%; bends TiF₆ groups"}, {"frequency_cm-1": 275, "symmetry": "Eu", "allowed_in": "infrared", "gruneisen_parameter": 0.18, "slope_cm-1_per_GPa": 1.8, "kinetic_energy_and_motion": "F 73%, Ti 25%; bends TiF₆ groups"}, {"frequency_cm-1": 280, "symmetry": "Eg", "allowed_in": "Raman", "gruneisen_parameter": 0.33, "slope_cm-1_per_GPa": 3.2, "kinetic_energy_and_motion": "F 100%; bends TiF₆ groups"}, {"frequency_cm-1": 285, "symmetry": "B2g", "allowed_in": "Raman", "gruneisen_parameter": 0.37, "slope_cm-1_per_GPa": 3.6, "kinetic_energy_and_motion": "F 100%; bends TiF₆ groups"}, {"frequency_cm-1": 286, "symmetry": "A2g", "allowed_in": "neither Raman nor infrared", "gruneisen_parameter": 0.42, "slope_cm-1_per_GPa": 4.2, "kinetic_energy_and_motion": "F 100%; bends TiF₆ groups"}, {"frequency_cm-1": 286, "symmetry": "A1g", "allowed_in": "Raman", "gruneisen_parameter": 0.42, "slope_cm-1_per_GPa": 4.2, "kinetic_energy_and_motion": "F 100%; bends TiF₆ groups"}, {"frequency_cm-1": 288, "symmetry": "Eu", "allowed_in": "infrared", "gruneisen_parameter": 0.19, "slope_cm-1_per_GPa": 1.9, "kinetic_energy_and_motion": "F 73%, Ti 26%; bends TiF₆ groups"}, {"frequency_cm-1": 298, "symmetry": "A2u", "allowed_in": "infrared", "gruneisen_parameter": 0.24, "slope_cm-1_per_GPa": 2.5, "kinetic_energy_and_motion": "F 68%, Ti 31%; bends TiF₆ groups"}, {"frequency_cm-1": 300, "symmetry": "B1u", "allowed_in": "neither Raman nor infrared", "gruneisen_parameter": 0.32, "slope_cm-1_per_GPa": 3.4, "kinetic_energy_and_motion": "F 70%, Ti 30%; bends TiF₆ groups"}, {"frequency_cm-1": 482, "symmetry": "Eg", "allowed_in": "Raman", "gruneisen_parameter": 0.46, "slope_cm-1_per_GPa": 7.7, "kinetic_energy_and_motion": "F 100%; stretches Ti–F antisymmetrically"}, {"frequency_cm-1": 485, "symmetry": "A1g", "allowed_in": "Raman", "gruneisen_parameter": 0.45, "slope_cm-1_per_GPa": 7.5, "kinetic_energy_and_motion": "F 100%; stretches Ti–F antisymmetrically"}, {"frequency_cm-1": 504, "symmetry": "B2g", "allowed_in": "Raman", "gruneisen_parameter": 0.48, "slope_cm-1_per_GPa": 8.4, "kinetic_energy_and_motion": "F 100%; stretches Ti–F antisymmetrically"}, {"frequency_cm-1": 561, "symmetry": "Eu", "allowed_in": "infrared", "gruneisen_parameter": 0.29, "slope_cm-1_per_GPa": 5.8, "kinetic_energy_and_motion": "F 57%, Ti 43%; stretches Ti–F antisymmetrically"}, {"frequency_cm-1": 573, "symmetry": "B1u", "allowed_in": "neither Raman nor infrared", "gruneisen_parameter": 0.35, "slope_cm-1_per_GPa": 7.0, "kinetic_energy_and_motion": "F 56%, Ti 44%; stretches Ti–F antisymmetrically"}, {"frequency_cm-1": 575, "symmetry": "A2u", "allowed_in": "infrared", "gruneisen_parameter": 0.33, "slope_cm-1_per_GPa": 6.7, "kinetic_energy_and_motion": "F 55%, Ti 45%; stretches Ti–F antisymmetrically"}, {"frequency_cm-1": 610, "symmetry": "B2g", "allowed_in": "Raman", "gruneisen_parameter": 0.31, "slope_cm-1_per_GPa": 6.6, "kinetic_energy_and_motion": "F 100%; stretches Ti–F symmetrically"}, {"frequency_cm-1": 611, "symmetry": "A1g", "allowed_in": "Raman", "gruneisen_parameter": 0.33, "slope_cm-1_per_GPa": 7.0, "kinetic_energy_and_motion": "F 100%; stretches Ti–F symmetrically"}, {"frequency_cm-1": 625, "symmetry": "Eu", "allowed_in": "infrared", "gruneisen_parameter": 0.33, "slope_cm-1_per_GPa": 7.3, "kinetic_energy_and_motion": "F 55%, Ti 44%; stretches Ti–F antisymmetrically"}], "bulk_modulus_GPa": 29, "percent_change_of_axes_for_1_percent_of_volume": {"a": 0.4, "c": 0.2}}, "ground_state": {"method": "r²SCAN", "program": "dft", "energy_above_hull_meV_per_atom": 7, "magnetic_order": "none"}, "notes_on_the_results": {"notes": ["Its harmonic spectrum, by frozen waves, has a mode of 33i cm⁻¹ at M, so the crystal may distort at 0 K, and all of this is for the undistorted structure."]}, "run_times": {"this_property": ["r²SCAN relaxation in a fixed cell, 5 runs (22 atoms, 175 k-points): from 12 s (1 step) to 41 s (4 steps) on 16 vCPUs (AMD EPYC), summing to 1.7 min.", "r²SCAN DFPT Γ-point phonons with their ground state, 3 runs (22 atoms, 24 k-points): 23 to 40 s each on 16 vCPUs, summing to 95 s.", "Together these used 53 vCPU-minutes."]}}